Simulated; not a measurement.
{"material": "Yb₃Ge₅ on GaAs(001)", "family": "semiconductors under one contact", "design": {"semiconductor": "GaAs", "face": "(001)", "contact": "Yb3Ge5"}, "name": "Yb₃Ge₅ on GaAs(001)", "semiconductor": "GaAs", "semiconductor_face": "(001)", "contact": "Yb3Ge5", "contact_structure": "AlB₂ type with ordered vacancies", "contact_space_group": "P-62m", "spin": "none, so any magnetic order is left out", "terminating_element": null, "segregated_element": null, "method": "Periodic cells of alternating semiconductor and contact, each with two interfaces and its own orientation of the contact, which takes the strain. The learned potential PET-MAD chose each cell's endings and arrangement. Our DFT code then relaxed all but the semiconductor's middle in r²SCAN (PAW, 480 eV). The potential searched cell 1 twice, on slabs with 6 and with 12 Å of the contact, and the first structure was kept unless the second was over 0.02 J/m² lower by that potential. A barrier joins r²SCAN's Fermi level to the bulk's HSE06 band edges through the electrostatic potential in that middle, with spin–orbit coupling in the valence edge. It and the interface energy are means of the cell's two interfaces. The interface energy is against the bulk semiconductor and the strained contact, whose strain energy is r²SCAN's, at the chemical potentials given, which are in the middle of any range that is left free, and against the pure element for any added atoms. What any stress in that crystal adds to their difference is taken out. The comparison with measurements doesn't test that strain energy. The interface energy with no reservoir has each cell at the potentials that favour it least, of those that the two crystals allow. A relaxation has settled once its forces are under 0.12 eV/Å and the next step promises under 0.03 eV, or once they are under 0.35 eV/Å and two steps have gained under 0.03 eV.", "check_against_measurements": {"summary": "The calculated electron barriers were compared with 84 published values, for cleanly laid metals and a few silicides on 16 semiconductors, and their difference between two semiconductors under one contact was 0.42 eV off (root mean square), or 0.38 eV without two partly finished cases. Diamond, SiC, GaN and ZnO were then set aside, as their barriers had been 0.6 to 1.2 eV off in separate checks of changing the contact, and on the other eleven it was 0.30 eV off, against 0.58 eV for predicting none, with barriers that were 0.16 eV too low on average, and nearly 0.4 eV on ZnS, ZnTe and CdTe. The difference between two contacts on one III–V crystal was worse than predicting none, and so was that between two nitrides or other such compounds on Si or Ge. On Ge, counting a later comparison, six of the seven contacts that were calculated under 0.35 eV measure 0.49 to 0.60. The ordered alloys, InAs, GaSb, AlSb, AlP, BP, BAs, BeTe, CdSe, the polar faces of CdS, compound contacts on any of these but Si and Ge, hole barriers, interface energies and the effect of changing the face are unchecked.", "properties": {"electron barrier": {"bar": "missed, with an error in a change of 0.42 eV, against a bar of 0.40 and 1.50 for predicting no change, once two partly finished cases are counted", "least_change_taken_as_resolved": "0.45 eV"}}, "failed": {"a barrier's change between two contacts on one III–V crystal": "an error in a change of 0.22 eV, against a bar of 0.40 and 0.17 for predicting no change", "a barrier's change between two nitrides or other such compounds on Si or Ge": "an error in a change of 0.36 eV, against a bar of 0.40 and 0.26 for predicting no change"}}, "notes": ["arsenic's chemical potential is against its layers as r²SCAN relaxed them, which lie much further apart than in grey arsenic", "every interface is clean and at 0 K; the search lets the outer 3 to 4 Å of each crystal mix, which for a reactive metal can take up most or all of the contact, as that may be only 11 Å thick", "the search is short and can miss the lowest arrangement, and the barriers have no image lowering or band bending", "the k-mesh is shifted to leave out the zone's centre, so states at a band's very edge aren't sampled; a negative barrier means that the Fermi level lies in the band, and its size is rough", "VASP supplied the band edges' small steps from the k-mesh to the true extrema, and the spin–orbit shift"], "caution": "Some of these results are doubtful; see the notes after them.", "electron_barrier_eV": 0.21, "hole_barrier_eV": 1.01, "hse06_band_gap_eV": 1.23, "interface_energy_J_per_m2": -0.02, "interface_energy_with_no_reservoir_J_per_m2": 0.66, "values_are": "means over the cells", "cells_without_a_result": 0, "barrier_standard_error_eV": 0.08, "barrier_standard_error_is": "from the 0.14 eV by which such a contact's cells usually scatter", "chemical_potentials_against_the_elements_eV": {"Ga": -0.45, "As": -0.45, "Yb": -0.88, "Ge": -0.53}, "cells": [{"contact_face": "(11-21)", "contact_strains_percent": [4.8, -4.7], "area_angstrom2": 64.3, "formula": "As36Ga32Ge21Yb17", "electron_barrier_eV": 0.2, "hole_barrier_eV": 1.03, "interface_energy_J_per_m2": 0.06, "rough_electron_barriers_at_the_semiconductors_upper_and_lower_faces_from_the_field_in_its_middle_eV": [0.11, 0.28], "k_mesh": [4, 4, 1], "largest_force_eV_per_angstrom": 0.114, "relaxation_settled": true, "thickest_mixed_layer_angstrom": 0.0, "contact_atoms": 38, "contact_atoms_over_3.6_angstrom_from_the_semiconductors": 26, "structure_from_the_learned_potential": {"lattice_angstrom": [[8.019, 0.0, 0.0], [0.0, 8.019, 0.0], [1.264, 2.096, 38.901]], "species": ["Ge", "Ge", "Yb", "Yb", "Yb", "Ge", "Ge", "Ge", "Ge", "Ge", "Yb", "Yb", "Yb", "Yb", "As", "As", "As", "As", "Ga", "Ga", "Ga", "Ga", "As", "As", "As", "As", "Ga", "Ga", "Ga", "Ga", "As", "As", "As", "As", "Ga", "Ga", "Ga", "Ga", "As", "As", "As", "As", "Ga", "Ga", "Ga", "Ga", "As", "As", "As", "As", "Ga", "Ga", "Ga", "Ga", "As", "As", "As", "As", "Ga", "Ga", "Ga", "Ga", "As", "As", "As", "As", "Ga", "Ga", "Ga", "Ga", "As", "As", "As", "As", "Ga", "Ga", "Ga", "Ga", "As", "As", "As", "As", "Yb", "Yb", "Yb", "Yb", "Ge", "Ge", "Ge", "Ge", "Yb", "Yb", "Yb", "Ge", "Ge", "Ge", "Ge", "Ge", "Ge", "Ge", "Yb", "Yb", "Yb", "Ge", "Ge", "Ge"], "cartesian_positions_angstrom": [[7.725, 7.031, -17.211], [2.11, 3.94, -15.908], [7.228, 3.916, -16.614], [1.91, 1.05, -17.066], [4.583, 6.638, -15.991], [4.466, 3.666, -15.361], [6.969, 0.925, -15.518], [1.583, 6.307, -15.554], [4.342, 1.363, -14.456], [7.344, 6.429, -14.57], [2.042, 3.998, -12.759], [6.001, 3.987, -12.686], [1.961, 7.995, -12.784], [6.028, 0.016, -12.349], [3.996, 5.996, -11.578], [0.032, 2.025, -11.55], [0.028, 5.966, -11.466], [3.972, 2.029, -11.402], [2.035, 6.001, -9.949], [6.011, 5.962, -9.942], [1.976, 2.011, -9.919], [6.026, 2.048, -9.916], [6.02, 8.008, -8.55], [2.005, 8.008, -8.528], [2.005, 4.013, -8.506], [6.018, 4.012, -8.479], [0.003, 8.007, -7.109], [4.01, -0.0, -7.114], [0.017, 4.02, -7.076], [3.994, 4.004, -7.077], [4.012, 6.019, -5.681], [4.012, 1.994, -5.679], [8.018, 6.02, -5.67], [8.019, 1.996, -5.686], [6.015, 2.005, -4.253], [6.015, 6.015, -4.253], [2.005, 2.005, -4.253], [2.005, 6.015, -4.253], [6.015, 4.01, -2.835], [6.015, 0.0, -2.835], [2.005, 4.01, -2.835], [2.005, 0.0, -2.835], [0.0, 0.0, -1.418], [0.0, 4.01, -1.418], [4.01, 0.0, -1.418], [4.01, 4.01, -1.418], [0.0, 2.005, 0.0], [0.0, 6.015, 0.0], [4.01, 2.005, 0.0], [4.01, 6.015, 0.0], [2.005, 6.015, 1.418], [2.005, 2.005, 1.418], [6.015, 6.015, 1.418], [6.015, 2.005, 1.418], [2.005, 0.0, 2.835], [2.005, 4.01, 2.835], [6.015, 0.0, 2.835], [6.015, 4.01, 2.835], [4.01, 4.01, 4.253], [4.01, 0.0, 4.253], [8.019, 4.01, 4.253], [8.019, 0.0, 4.253], [3.99, 6.015, 5.681], [3.994, 2.003, 5.678], [8.035, 6.016, 5.699], [8.036, 2.003, 5.676], [2.002, 1.989, 7.122], [2.016, 6.032, 7.146], [6.017, 1.993, 7.04], [5.999, 6.032, 7.058], [2.007, 3.995, 8.562], [2.007, 0.012, 8.594], [6.017, 0.01, 8.481], [6.004, 4.002, 8.449], [4.085, 0.075, 9.954], [4.079, 3.965, 9.922], [-0.069, 0.011, 9.953], [-0.078, 3.994, 9.894], [4.123, 6.027, 11.416], [-0.038, 6.042, 11.518], [-0.06, 1.979, 11.483], [4.086, 2.004, 11.65], [6.087, 4.014, 12.599], [6.1, -0.028, 13.082], [2.036, -0.017, 12.434], [1.956, 3.992, 12.162], [3.636, 5.539, 14.124], [6.524, 2.971, 15.689], [5.907, 5.463, 15.332], [1.038, 0.521, 15.21], [3.584, 2.644, 15.21], [0.939, 5.5, 15.855], [6.365, 0.136, 17.047], [3.477, -0.306, 15.372], [0.748, 2.441, 16.74], [4.097, 5.857, 17.02], [5.126, 2.966, 18.092], [7.933, 6.059, 18.758], [5.012, 1.039, 19.814], [2.766, 3.788, 17.952], [2.288, 0.224, 18.46], [7.809, 3.068, 19.606], [5.032, 5.893, 20.069], [2.049, 5.292, 19.81], [7.295, 0.014, 20.131], [6.171, 3.772, 21.966]]}, "structure_relaxed_in_r2scan": {"lattice_angstrom": [[8.019, 0.0, 0.0], [0.0, 8.019, 0.0], [1.354, 2.064, 38.092]], "species": ["Ge", "Ge", "Yb", "Yb", "Yb", "Ge", "Ge", "Ge", "Ge", "Ge", "Yb", "Yb", "Yb", "Yb", "As", "As", "As", "As", "Ga", "Ga", "Ga", "Ga", "As", "As", "As", "As", "Ga", "Ga", "Ga", "Ga", "As", "As", "As", "As", "Ga", "Ga", "Ga", "Ga", "As", "As", "As", "As", "Ga", "Ga", "Ga", "Ga", "As", "As", "As", "As", "Ga", "Ga", "Ga", "Ga", "As", "As", "As", "As", "Ga", "Ga", "Ga", "Ga", "As", "As", "As", "As", "Ga", "Ga", "Ga", "Ga", "As", "As", "As", "As", "Ga", "Ga", "Ga", "Ga", "As", "As", "As", "As", "Yb", "Yb", "Yb", "Yb", "Ge", "Ge", "Ge", "Ge", "Yb", "Yb", "Yb", "Ge", "Ge", "Ge", "Ge", "Ge", "Ge", "Ge", "Yb", "Yb", "Yb", "Ge", "Ge", "Ge"], "cartesian_positions_angstrom": [[7.675, 6.956, -17.022], [2.03, 3.752, -15.615], [7.238, 3.897, -16.49], [1.854, 0.914, -17.031], [4.59, 6.696, -15.732], [4.479, 3.682, -15.206], [6.916, 0.921, -15.466], [1.584, 6.201, -15.394], [4.335, 1.345, -14.242], [7.312, 6.411, -14.393], [2.084, 3.983, -12.631], [5.969, 3.999, -12.618], [1.93, 7.959, -12.762], [6.082, 0.034, -12.297], [3.996, 6.025, -11.599], [0.053, 2.032, -11.561], [0.05, 5.956, -11.474], [3.959, 2.024, -11.402], [2.033, 6.006, -9.956], [6.026, 5.976, -9.973], [1.976, 2.009, -9.917], [6.044, 2.051, -9.943], [6.024, 8.016, -8.563], [2.003, 8.008, -8.526], [2.008, 4.017, -8.502], [6.016, 4.02, -8.501], [0.003, 8.007, -7.115], [4.013, 0.004, -7.124], [0.014, 4.029, -7.087], [3.999, 4.001, -7.087], [4.014, 6.02, -5.682], [4.015, 1.995, -5.674], [8.015, 6.024, -5.664], [8.017, 2.002, -5.687], [6.015, 2.005, -4.253], [6.015, 6.015, -4.253], [2.005, 2.005, -4.253], [2.005, 6.015, -4.253], [6.015, 4.01, -2.835], [6.015, 0.0, -2.835], [2.005, 4.01, -2.835], [2.005, 0.0, -2.835], [0.0, 0.0, -1.418], [0.0, 4.01, -1.418], [4.01, 0.0, -1.418], [4.01, 4.01, -1.418], [0.0, 2.005, 0.0], [0.0, 6.015, 0.0], [4.01, 2.005, 0.0], [4.01, 6.015, 0.0], [2.005, 6.015, 1.418], [2.005, 2.005, 1.418], [6.015, 6.015, 1.418], [6.015, 2.005, 1.418], [2.005, 0.0, 2.835], [2.005, 4.01, 2.835], [6.015, 0.0, 2.835], [6.015, 4.01, 2.835], [4.01, 4.01, 4.253], [4.01, 0.0, 4.253], [8.019, 4.01, 4.253], [8.019, 0.0, 4.253], [4.001, 6.02, 5.7], [4.006, 2.008, 5.685], [8.041, 6.021, 5.709], [8.05, 2.011, 5.676], [2.016, 2.015, 7.144], [2.022, 6.047, 7.183], [6.038, 2.011, 7.064], [6.016, 6.057, 7.109], [2.027, 4.01, 8.602], [2.024, 0.048, 8.61], [6.047, 0.054, 8.532], [6.034, 4.011, 8.488], [4.093, 0.08, 9.998], [4.109, 4.0, 9.974], [-0.024, 0.056, 10.023], [-0.05, 3.972, 9.968], [4.137, 6.072, 11.423], [0.001, 6.041, 11.547], [-0.011, 2.006, 11.608], [4.104, 2.03, 11.755], [6.071, 4.088, 12.585], [6.122, -0.097, 13.008], [2.078, -0.049, 12.44], [2.029, 4.065, 12.149], [3.647, 5.418, 14.29], [6.4, 3.046, 15.744], [6.072, 5.524, 15.203], [0.89, 0.088, 15.158], [3.617, 2.622, 15.097], [1.106, 5.307, 15.948], [6.288, 0.154, 16.787], [3.503, -0.258, 15.168], [0.769, 2.422, 15.837], [4.082, 5.784, 16.871], [4.885, 3.113, 18.028], [7.678, 5.886, 18.422], [4.878, 0.881, 19.418], [2.383, 2.993, 17.973], [2.103, 0.053, 18.067], [7.688, 2.949, 19.063], [4.914, 5.887, 19.765], [1.978, 5.19, 19.096], [7.231, -0.042, 19.637], [6.125, 3.732, 21.325]]}}, {"contact_face": "(11-20)", "contact_strains_percent": [1.1, -4.1], "area_angstrom2": 96.5, "formula": "As54Ga48Ge40Yb30", "electron_barrier_eV": 0.22, "hole_barrier_eV": 1.01, "interface_energy_J_per_m2": -0.07, "rough_electron_barriers_at_the_semiconductors_upper_and_lower_faces_from_the_field_in_its_middle_eV": [0.28, 0.15], "k_mesh": [4, 2, 1], "largest_force_eV_per_angstrom": 0.299, "relaxation_settled": false, "thickest_mixed_layer_angstrom": 0.0, "contact_atoms": 70, "contact_atoms_over_3.6_angstrom_from_the_semiconductors": 50, "structure_from_the_learned_potential": {"lattice_angstrom": [[8.019, 0.0, 0.0], [0.0, 12.029, 0.0], [-0.005, 4.153, 41.209]], "species": ["Ge", "Ge", "Ge", "Ge", "Ge", "Ge", "Ge", "Ge", "Ge", "Ge", "Yb", "Yb", "Yb", "Yb", "Yb", "Yb", "As", "As", "As", "As", "As", "As", "Ga", "Ga", "Ga", "Ga", "Ga", "Ga", "As", "As", "As", "As", "As", "As", "Ga", "Ga", "Ga", "Ga", "Ga", "Ga", "As", "As", "As", "As", "As", "As", "Ga", "Ga", "Ga", "Ga", "Ga", "Ga", "As", "As", "As", "As", "As", "As", "Ga", "Ga", "Ga", "Ga", "Ga", "Ga", "As", "As", "As", "As", "As", "As", "Ga", "Ga", "Ga", "Ga", "Ga", "Ga", "As", "As", "As", "As", "As", "As", "Ga", "Ga", "Ga", "Ga", "Ga", "Ga", "As", "As", "As", "As", "As", "As", "Ga", "Ga", "Ga", "Ga", "Ga", "Ga", "As", "As", "As", "As", "As", "As", "Ga", "Ga", "Ga", "Ga", "Ga", "Ga", "As", "As", "As", "As", "As", "As", "Yb", "Yb", "Yb", "Yb", "Yb", "Yb", "Ge", "Ge", "Ge", "Ge", "Ge", "Ge", "Ge", "Ge", "Ge", "Ge", "Yb", "Yb", "Yb", "Yb", "Yb", "Yb", "Ge", "Ge", "Ge", "Ge", "Ge", "Ge", "Ge", "Ge", "Ge", "Ge", "Yb", "Yb", "Yb", "Yb", "Yb", "Yb", "Ge", "Ge", "Ge", "Ge", "Ge", "Ge", "Ge", "Ge", "Ge", "Ge", "Yb", "Yb", "Yb", "Yb", "Yb", "Yb"], "cartesian_positions_angstrom": [[0.006, 8.019, -17.666], [4.015, 8.012, -17.641], [0.004, 3.921, -15.22], [4.013, 0.165, -15.07], [4.016, 3.817, -15.102], [0.004, 0.294, -15.06], [0.004, 7.803, -15.121], [4.014, 9.904, -14.089], [4.014, 6.143, -14.078], [0.009, 10.044, -14.091], [1.954, 3.997, -12.779], [6.074, 3.994, -12.778], [2.014, 0.001, -12.67], [6.013, 0.0, -12.672], [6.031, 8.015, -12.701], [1.999, 8.014, -12.701], [4.014, 2.025, -11.559], [0.004, 1.995, -11.527], [0.003, 6.012, -11.567], [0.003, 10.026, -11.394], [4.013, 10.018, -11.437], [4.015, 5.974, -11.457], [6.008, 2.018, -9.991], [2.016, 2.018, -9.991], [1.911, 5.986, -9.958], [6.114, 5.987, -9.958], [1.998, 10.028, -9.867], [6.028, 10.028, -9.867], [2.01, 7.986, -8.522], [6.012, 7.987, -8.521], [6.009, 0.033, -8.518], [2.004, 3.996, -8.534], [2.015, 0.033, -8.518], [6.02, 3.997, -8.535], [4.012, 4.014, -7.109], [0.002, 4.001, -7.098], [0.001, 8.014, -7.084], [4.01, 8.001, -7.084], [0.001, 0.007, -7.095], [4.011, 0.007, -7.082], [4.01, 2.014, -5.682], [4.01, 6.003, -5.677], [4.01, 10.017, -5.686], [8.02, 2.003, -5.678], [8.02, 6.006, -5.683], [8.02, 10.025, -5.686], [6.015, 10.024, -4.253], [6.015, 2.005, -4.253], [6.015, 6.015, -4.253], [2.005, 10.024, -4.253], [2.005, 2.005, -4.253], [2.005, 6.015, -4.253], [6.015, 0.0, -2.835], [6.015, 4.01, -2.835], [6.015, 8.019, -2.835], [2.005, 12.029, -2.835], [2.005, 4.01, -2.835], [2.005, 8.019, -2.835], [0.0, 8.019, -1.418], [0.0, 0.0, -1.418], [0.0, 4.01, -1.418], [4.01, 8.019, -1.418], [4.01, 0.0, -1.418], [4.01, 4.01, -1.418], [0.0, 10.024, 0.0], [0.0, 2.005, 0.0], [0.0, 6.015, 0.0], [4.01, 10.024, 0.0], [4.01, 2.005, 0.0], [4.01, 6.015, 0.0], [2.005, 6.015, 1.418], [2.005, 10.024, 1.418], [2.005, 2.005, 1.418], [6.015, 6.015, 1.418], [6.015, 10.024, 1.418], [6.015, 2.005, 1.418], [2.005, 8.019, 2.835], [2.005, 12.029, 2.835], [2.005, 4.01, 2.835], [6.015, 8.019, 2.835], [6.015, 12.029, 2.835], [6.015, 4.01, 2.835], [4.01, 4.01, 4.253], [4.01, 8.019, 4.253], [4.01, 0.0, 4.253], [8.019, 4.01, 4.253], [8.019, 8.019, 4.253], [8.019, 0.0, 4.253], [4.009, 6.008, 5.678], [4.008, 10.031, 5.683], [4.008, 2.005, 5.662], [8.019, 6.008, 5.678], [8.018, 10.031, 5.683], [8.018, 2.005, 5.663], [6.012, 2.015, 7.079], [2.003, 2.015, 7.08], [2.004, 5.996, 7.106], [6.013, 5.996, 7.106], [6.012, 10.041, 7.112], [2.003, 10.041, 7.112], [6.012, 12.066, 8.524], [2.003, 0.036, 8.524], [2.005, 3.985, 8.53], [6.013, 3.985, 8.53], [2.003, 8.015, 8.501], [6.012, 8.015, 8.501], [-0.002, 0.085, 9.952], [4.008, 0.083, 9.953], [-0.0, 3.953, 9.961], [4.009, 3.954, 9.963], [8.018, 8.008, 9.915], [4.008, 8.007, 9.916], [4.009, 10.047, 11.397], [-0.001, 10.049, 11.396], [4.009, 5.991, 11.429], [-0.001, 5.99, 11.427], [4.01, 2.021, 11.612], [-0.0, 2.022, 11.609], [6.015, -0.043, 12.787], [2.007, -0.043, 12.786], [2.008, 8.027, 12.795], [6.018, 8.027, 12.796], [2.009, 4.058, 12.892], [6.019, 4.058, 12.892], [8.02, 6.186, 14.439], [4.01, 6.188, 14.446], [8.02, 9.934, 14.396], [4.009, 9.933, 14.401], [4.014, 0.181, 15.307], [0.006, 0.191, 15.29], [0.004, 3.964, 15.461], [4.014, 3.968, 15.465], [4.011, 8.071, 15.998], [0.002, 8.072, 15.986], [6.019, 6.02, 16.94], [2.006, 6.019, 16.941], [6.015, 10.08, 16.925], [2.012, 10.08, 16.927], [6.013, 2.099, 16.74], [2.018, 2.1, 16.741], [0.002, 0.076, 17.839], [4.013, 0.075, 17.883], [0.001, 4.167, 18.142], [4.012, 4.18, 18.174], [0.003, 7.887, 18.485], [4.014, 7.877, 18.506], [-0.002, 10.175, 19.391], [4.009, 10.169, 19.429], [0.001, 2.031, 19.287], [4.012, 2.038, 19.328], [6.033, 0.139, 20.77], [1.991, 0.139, 20.767], [6.021, 4.118, 20.688], [2.004, 4.117, 20.687], [6.021, 8.14, 20.876], [2.004, 8.141, 20.875], [0.001, 6.092, 22.058], [4.01, 6.1, 22.076], [-0.001, 10.156, 22.117], [4.007, 10.184, 22.099], [-0.001, 2.176, 22.134], [4.007, 2.141, 22.094], [0.0, 4.156, 23.593], [4.009, 4.123, 23.566], [-0.002, 8.105, 23.54], [4.009, 8.149, 23.525], [5.997, 6.148, 24.704], [2.022, 6.15, 24.705], [6.001, 10.13, 24.763], [2.018, 10.126, 24.764], [6.011, 2.133, 24.771], [2.014, 2.134, 24.77]]}, "structure_relaxed_in_r2scan": {"lattice_angstrom": [[8.019, 0.0, 0.0], [0.0, 12.029, 0.0], [-0.001, 4.119, 39.683]], "species": ["Ge", "Ge", "Ge", "Ge", "Ge", "Ge", "Ge", "Ge", "Ge", "Ge", "Yb", "Yb", "Yb", "Yb", "Yb", "Yb", "As", "As", "As", "As", "As", "As", "Ga", "Ga", "Ga", "Ga", "Ga", "Ga", "As", "As", "As", "As", "As", "As", "Ga", "Ga", "Ga", "Ga", "Ga", "Ga", "As", "As", "As", "As", "As", "As", "Ga", "Ga", "Ga", "Ga", "Ga", "Ga", "As", "As", "As", "As", "As", "As", "Ga", "Ga", "Ga", "Ga", "Ga", "Ga", "As", "As", "As", "As", "As", "As", "Ga", "Ga", "Ga", "Ga", "Ga", "Ga", "As", "As", "As", "As", "As", "As", "Ga", "Ga", "Ga", "Ga", "Ga", "Ga", "As", "As", "As", "As", "As", "As", "Ga", "Ga", "Ga", "Ga", "Ga", "Ga", "As", "As", "As", "As", "As", "As", "Ga", "Ga", "Ga", "Ga", "Ga", "Ga", "As", "As", "As", "As", "As", "As", "Yb", "Yb", "Yb", "Yb", "Yb", "Yb", "Ge", "Ge", "Ge", "Ge", "Ge", "Ge", "Ge", "Ge", "Ge", "Ge", "Yb", "Yb", "Yb", "Yb", "Yb", "Yb", "Ge", "Ge", "Ge", "Ge", "Ge", "Ge", "Ge", "Ge", "Ge", "Ge", "Yb", "Yb", "Yb", "Yb", "Yb", "Yb", "Ge", "Ge", "Ge", "Ge", "Ge", "Ge", "Ge", "Ge", "Ge", "Ge", "Yb", "Yb", "Yb", "Yb", "Yb", "Yb"], "cartesian_positions_angstrom": [[0.001, 8.217, -17.383], [4.01, 7.974, -16.835], [0.0, 4.28, -14.902], [4.011, 0.282, -14.78], [4.01, 3.9, -14.908], [0.005, 1.974, -13.852], [0.0, 7.72, -14.924], [4.012, 9.846, -13.997], [4.011, 6.404, -14.153], [0.003, 10.05, -13.968], [2.031, 4.011, -12.701], [5.991, 4.011, -12.701], [1.987, -0.053, -12.647], [6.035, -0.053, -12.648], [6.033, 8.031, -12.632], [1.988, 8.031, -12.632], [4.01, 1.974, -11.582], [-0.001, 2.019, -11.354], [0.0, 6.011, -11.569], [-0.0, 10.018, -11.369], [4.01, 10.016, -11.407], [4.01, 5.98, -11.489], [5.887, 2.017, -9.952], [2.132, 2.017, -9.953], [1.936, 5.995, -9.986], [6.084, 5.995, -9.986], [2.018, 10.029, -9.875], [6.001, 10.029, -9.874], [2.006, 7.99, -8.523], [6.014, 7.99, -8.523], [6.006, 0.025, -8.503], [2.014, 4.016, -8.522], [2.014, 0.025, -8.503], [6.006, 4.016, -8.521], [4.01, 4.028, -7.095], [0.0, 3.997, -7.109], [0.0, 8.013, -7.097], [4.01, 8.003, -7.099], [-0.0, 0.011, -7.091], [4.01, -0.005, -7.075], [4.01, 2.014, -5.676], [4.01, 6.016, -5.664], [4.01, 10.012, -5.676], [8.02, 2.008, -5.67], [8.02, 6.006, -5.681], [8.02, 10.024, -5.682], [6.015, 10.024, -4.253], [6.015, 2.005, -4.253], [6.015, 6.015, -4.253], [2.005, 10.024, -4.253], [2.005, 2.005, -4.253], [2.005, 6.015, -4.253], [6.015, 0.0, -2.835], [6.015, 4.01, -2.835], [6.015, 8.019, -2.835], [2.005, 12.029, -2.835], [2.005, 4.01, -2.835], [2.005, 8.019, -2.835], [0.0, 8.019, -1.418], [0.0, 0.0, -1.418], [0.0, 4.01, -1.418], [4.01, 8.019, -1.418], [4.01, 0.0, -1.418], [4.01, 4.01, -1.418], [0.0, 10.024, 0.0], [0.0, 2.005, 0.0], [0.0, 6.015, 0.0], [4.01, 10.024, 0.0], [4.01, 2.005, 0.0], [4.01, 6.015, 0.0], [2.005, 6.015, 1.418], [2.005, 10.024, 1.418], [2.005, 2.005, 1.418], [6.015, 6.015, 1.418], [6.015, 10.024, 1.418], [6.015, 2.005, 1.418], [2.005, 8.019, 2.835], [2.005, 12.029, 2.835], [2.005, 4.01, 2.835], [6.015, 8.019, 2.835], [6.015, 12.029, 2.835], [6.015, 4.01, 2.835], [4.01, 4.01, 4.253], [4.01, 8.019, 4.253], [4.01, 0.0, 4.253], [8.019, 4.01, 4.253], [8.019, 8.019, 4.253], [8.019, 0.0, 4.253], [4.01, 6.015, 5.685], [4.01, 10.029, 5.69], [4.01, 2.007, 5.663], [8.019, 6.016, 5.681], [8.019, 10.029, 5.685], [8.02, 2.006, 5.66], [6.017, 2.014, 7.078], [2.002, 2.014, 7.078], [2.002, 6.005, 7.114], [6.018, 6.005, 7.114], [6.019, 10.05, 7.12], [2.001, 10.05, 7.12], [6.017, 12.07, 8.53], [2.002, 0.041, 8.53], [2.003, 3.992, 8.522], [6.017, 3.992, 8.522], [2.008, 8.027, 8.53], [6.012, 8.027, 8.53], [0.0, 0.177, 9.961], [4.01, 0.145, 9.953], [0.0, 3.878, 9.952], [4.01, 3.925, 9.945], [8.019, 8.022, 9.943], [4.01, 8.02, 9.958], [4.009, 10.09, 11.418], [-0.001, 10.076, 11.405], [4.01, 5.989, 11.422], [-0.0, 5.993, 11.42], [4.01, 2.037, 11.6], [0.0, 2.037, 11.632], [5.996, -0.016, 12.705], [2.023, -0.016, 12.705], [2.02, 8.069, 12.77], [5.999, 8.069, 12.771], [2.023, 4.134, 12.738], [5.996, 4.134, 12.738], [8.019, 6.186, 14.085], [4.009, 6.299, 14.194], [8.019, 10.027, 14.058], [4.009, 9.917, 14.152], [4.01, 0.307, 14.953], [-0.0, 0.375, 14.903], [-0.0, 3.809, 14.966], [4.009, 3.897, 14.973], [4.01, 8.094, 16.027], [0.0, 8.132, 15.818], [6.066, 6.005, 16.328], [1.952, 6.006, 16.33], [6.029, 10.212, 16.316], [1.99, 10.212, 16.316], [5.996, 2.095, 16.407], [2.023, 2.095, 16.407], [0.0, 0.082, 17.453], [4.01, -0.025, 17.493], [0.0, 4.109, 17.521], [4.01, 4.273, 17.485], [-0.0, 6.287, 18.718], [4.01, 6.738, 18.411], [0.0, 9.886, 18.593], [4.01, 9.65, 18.532], [-0.001, 2.09, 18.959], [4.008, 2.11, 18.734], [6.014, 0.08, 19.888], [2.004, 0.081, 19.889], [5.947, 4.136, 19.817], [2.071, 4.136, 19.817], [6.078, 8.103, 20.016], [1.941, 8.103, 20.016], [-0.0, 5.705, 21.214], [4.01, 6.062, 20.938], [-0.001, 10.201, 21.093], [4.01, 10.245, 21.026], [0.0, 2.817, 21.476], [4.011, 1.986, 21.176], [-0.002, 4.116, 24.147], [4.01, 4.093, 22.452], [0.0, 8.001, 22.313], [4.009, 8.125, 22.32], [6.018, 6.141, 23.5], [2.001, 6.139, 23.498], [6.035, 10.078, 23.412], [1.984, 10.079, 23.413], [5.994, 2.098, 23.536], [2.026, 2.1, 23.535]]}}, {"contact_face": "(11-20)", "contact_strains_percent": [1.1, -4.1], "area_angstrom2": 96.5, "formula": "As54Ga48Ge40Yb30", "electron_barrier_eV": 0.23, "hole_barrier_eV": 1.0, "interface_energy_J_per_m2": -0.04, "rough_electron_barriers_at_the_semiconductors_upper_and_lower_faces_from_the_field_in_its_middle_eV": [0.34, 0.12], "k_mesh": [4, 2, 1], "largest_force_eV_per_angstrom": 0.433, "relaxation_settled": false, "thickest_mixed_layer_angstrom": 0.0, "contact_atoms": 70, "contact_atoms_over_3.6_angstrom_from_the_semiconductors": 46, "structure_from_the_learned_potential": {"lattice_angstrom": [[0.0, 8.019, 0.0], [-12.029, 0.0, 0.0], [3.877, 0.008, 41.1]], "species": ["Ge", "Ge", "Ge", "Ge", "Ge", "Ge", "Ge", "Ge", "Ge", "Ge", "Yb", "Yb", "Yb", "Yb", "Yb", "Yb", "As", "As", "As", "As", "As", "As", "Ga", "Ga", "Ga", "Ga", "Ga", "Ga", "As", "As", "As", "As", "As", "As", "Ga", "Ga", "Ga", "Ga", "Ga", "Ga", "As", "As", "As", "As", "As", "As", "Ga", "Ga", "Ga", "Ga", "Ga", "Ga", "As", "As", "As", "As", "As", "As", "Ga", "Ga", "Ga", "Ga", "Ga", "Ga", "As", "As", "As", "As", "As", "As", "Ga", "Ga", "Ga", "Ga", "Ga", "Ga", "As", "As", "As", "As", "As", "As", "Ga", "Ga", "Ga", "Ga", "Ga", "Ga", "As", "As", "As", "As", "As", "As", "Ga", "Ga", "Ga", "Ga", "Ga", "Ga", "As", "As", "As", "As", "As", "As", "Ga", "Ga", "Ga", "Ga", "Ga", "Ga", "As", "As", "As", "As", "As", "As", "Yb", "Yb", "Yb", "Yb", "Yb", "Yb", "Ge", "Ge", "Ge", "Ge", "Ge", "Ge", "Ge", "Ge", "Ge", "Ge", "Yb", "Yb", "Yb", "Yb", "Yb", "Yb", "Ge", "Ge", "Ge", "Ge", "Ge", "Ge", "Ge", "Ge", "Ge", "Ge", "Yb", "Yb", "Yb", "Yb", "Yb", "Yb", "Ge", "Ge", "Ge", "Ge", "Ge", "Ge", "Ge", "Ge", "Ge", "Ge", "Yb", "Yb", "Yb", "Yb", "Yb", "Yb"], "cartesian_positions_angstrom": [[-6.038, 2.005, -17.567], [-6.038, 6.015, -17.567], [-10.154, 6.016, -15.049], [-10.154, 2.006, -15.049], [-1.861, 2.003, -15.035], [-1.861, 6.013, -15.035], [-7.83, 6.014, -14.13], [-7.83, 2.004, -14.13], [-4.177, 2.007, -14.101], [-4.177, 6.016, -14.101], [-10.025, 4.009, -12.706], [-10.025, 8.019, -12.706], [-1.997, 8.017, -12.692], [-1.997, 4.008, -12.692], [-6.012, 8.018, -12.679], [-6.012, 4.008, -12.679], [-12.025, 2.003, -11.57], [-12.025, 6.012, -11.57], [-8.058, 6.014, -11.457], [-8.058, 2.005, -11.457], [-3.965, 6.009, -11.447], [-3.965, 2.0, -11.447], [-10.146, 2.0, -9.934], [-6.019, 6.01, -9.948], [-6.019, 2.001, -9.948], [-10.146, 6.009, -9.934], [-1.872, 2.002, -9.932], [-1.872, 6.011, -9.932], [-6.015, 4.005, -8.539], [-6.015, 8.014, -8.539], [-10.033, 4.004, -8.526], [-10.034, 8.014, -8.526], [-1.991, 4.006, -8.525], [-1.991, 8.016, -8.525], [-8.029, -0.003, -7.098], [-4.0, -0.002, -7.099], [-4.0, 4.008, -7.099], [-8.029, 4.007, -7.098], [-12.026, -0.002, -7.073], [-12.026, 4.008, -7.073], [-8.019, 6.011, -5.692], [-8.019, 2.001, -5.692], [-4.009, 6.012, -5.693], [-4.009, 2.002, -5.693], [0.001, 6.012, -5.673], [0.001, 2.002, -5.674], [-6.015, 2.005, -4.253], [-6.015, 6.015, -4.253], [-2.005, 2.005, -4.253], [-2.005, 6.015, -4.253], [-10.024, 2.005, -4.253], [-10.024, 6.015, -4.253], [-6.015, 4.01, -2.835], [-6.015, 0.0, -2.835], [-2.005, 4.01, -2.835], [-2.005, 0.0, -2.835], [-10.024, 4.01, -2.835], [-10.024, 0.0, -2.835], [-4.01, 0.0, -1.418], [-4.01, 4.01, -1.418], [0.0, 0.0, -1.418], [0.0, 4.01, -1.418], [-8.019, 0.0, -1.418], [-8.019, 4.01, -1.418], [-4.01, 2.005, 0.0], [-4.01, 6.015, 0.0], [0.0, 2.005, 0.0], [0.0, 6.015, 0.0], [-8.019, 2.005, 0.0], [-8.019, 6.015, 0.0], [-2.005, 6.015, 1.418], [-2.005, 2.005, 1.418], [-10.024, 6.015, 1.418], [-10.024, 2.005, 1.418], [-6.015, 6.015, 1.418], [-6.015, 2.005, 1.418], [-2.005, 0.0, 2.835], [-2.005, 4.01, 2.835], [-10.024, 0.0, 2.835], [-10.024, 4.01, 2.835], [-6.015, 0.0, 2.835], [-6.015, 4.01, 2.835], [0.0, 4.01, 4.253], [0.0, 0.0, 4.253], [-8.019, 4.01, 4.253], [-8.019, 0.0, 4.253], [-4.01, 4.01, 4.253], [-4.01, 0.0, 4.253], [-0.021, 6.014, 5.68], [-0.021, 2.004, 5.68], [-7.998, 6.014, 5.673], [-7.998, 2.004, 5.672], [-4.015, 6.014, 5.669], [-4.015, 2.004, 5.669], [-5.995, 2.006, 7.117], [-10.021, 6.017, 7.06], [-10.021, 2.007, 7.059], [-5.995, 6.016, 7.118], [-2.035, 2.008, 7.118], [-2.035, 6.018, 7.118], [-5.976, 4.01, 8.544], [-5.976, 8.02, 8.544], [-2.064, 8.022, 8.545], [-2.064, 4.012, 8.545], [-10.016, 4.011, 8.462], [-10.016, 0.002, 8.462], [0.002, 0.006, 9.855], [0.002, 4.016, 9.855], [-8.019, 0.005, 9.893], [-8.019, 4.015, 9.893], [-4.029, 4.015, 10.077], [-4.029, 8.025, 10.077], [-4.027, 2.009, 11.654], [-4.027, 6.019, 11.654], [-12.024, 2.011, 11.37], [-12.024, 6.021, 11.371], [-8.012, 6.019, 11.412], [-8.012, 2.009, 11.412], [-1.94, 8.022, 12.795], [-1.94, 4.012, 12.795], [-10.043, 4.01, 12.788], [-10.043, 8.02, 12.788], [-6.083, 4.01, 12.917], [-6.083, 8.02, 12.917], [-8.186, 6.02, 14.431], [-8.186, 2.01, 14.431], [0.034, 2.01, 14.402], [0.034, 6.02, 14.402], [-2.233, 6.021, 15.343], [-2.233, 2.011, 15.343], [-5.988, 2.009, 15.514], [-5.988, 6.019, 15.514], [-10.106, 2.012, 15.95], [-10.106, 6.021, 15.95], [-8.054, 4.015, 16.914], [-8.054, 8.024, 16.914], [-12.111, 4.013, 16.926], [-12.111, 8.023, 16.926], [-4.132, 4.013, 16.789], [-4.132, 8.023, 16.789], [-2.104, 6.017, 17.906], [-2.104, 2.007, 17.906], [-6.237, 6.021, 18.188], [-6.237, 2.011, 18.188], [-9.894, 6.017, 18.463], [-9.894, 2.007, 18.463], [-0.142, 6.024, 19.412], [-0.142, 2.014, 19.412], [-4.086, 6.019, 19.333], [-4.086, 2.009, 19.333], [-2.143, 4.013, 20.729], [-2.143, 8.023, 20.729], [-6.164, 4.014, 20.689], [-6.164, 8.024, 20.689], [-10.16, 4.015, 20.845], [-10.16, 8.024, 20.845], [-8.145, 6.022, 22.033], [-8.145, 2.012, 22.033], [-0.164, 6.02, 22.073], [-0.164, 2.01, 22.073], [-4.153, 6.019, 22.032], [-4.153, 2.009, 22.032], [-6.157, 6.026, 23.483], [-6.157, 2.017, 23.483], [-10.159, 6.028, 23.5], [-10.159, 2.018, 23.5], [-8.15, 4.019, 24.691], [-8.15, 8.029, 24.691], [-12.166, 4.019, 24.67], [-12.166, 8.028, 24.67], [-4.164, 4.018, 24.64], [-4.164, 8.028, 24.64]]}, "structure_relaxed_in_r2scan": {"lattice_angstrom": [[0.0, 8.019, 0.0], [-12.029, 0.0, 0.0], [3.905, 0.005, 39.869]], "species": ["Ge", "Ge", "Ge", "Ge", "Ge", "Ge", "Ge", "Ge", "Ge", "Ge", "Yb", "Yb", "Yb", "Yb", "Yb", "Yb", "As", "As", "As", "As", "As", "As", "Ga", "Ga", "Ga", "Ga", "Ga", "Ga", "As", "As", "As", "As", "As", "As", "Ga", "Ga", "Ga", "Ga", "Ga", "Ga", "As", "As", "As", "As", "As", "As", "Ga", "Ga", "Ga", "Ga", "Ga", "Ga", "As", "As", "As", "As", "As", "As", "Ga", "Ga", "Ga", "Ga", "Ga", "Ga", "As", "As", "As", "As", "As", "As", "Ga", "Ga", "Ga", "Ga", "Ga", "Ga", "As", "As", "As", "As", "As", "As", "Ga", "Ga", "Ga", "Ga", "Ga", "Ga", "As", "As", "As", "As", "As", "As", "Ga", "Ga", "Ga", "Ga", "Ga", "Ga", "As", "As", "As", "As", "As", "As", "Ga", "Ga", "Ga", "Ga", "Ga", "Ga", "As", "As", "As", "As", "As", "As", "Yb", "Yb", "Yb", "Yb", "Yb", "Yb", "Ge", "Ge", "Ge", "Ge", "Ge", "Ge", "Ge", "Ge", "Ge", "Ge", "Yb", "Yb", "Yb", "Yb", "Yb", "Yb", "Ge", "Ge", "Ge", "Ge", "Ge", "Ge", "Ge", "Ge", "Ge", "Ge", "Yb", "Yb", "Yb", "Yb", "Yb", "Yb", "Ge", "Ge", "Ge", "Ge", "Ge", "Ge", "Ge", "Ge", "Ge", "Ge", "Yb", "Yb", "Yb", "Yb", "Yb", "Yb"], "cartesian_positions_angstrom": [[-5.998, 2.005, -16.544], [-5.998, 6.015, -16.544], [-10.319, 6.014, -14.701], [-10.319, 2.004, -14.701], [-1.719, 2.004, -14.74], [-1.719, 6.014, -14.74], [-7.831, 6.015, -13.96], [-7.831, 2.005, -13.96], [-4.245, 2.005, -14.033], [-4.245, 6.014, -14.033], [-9.962, 4.009, -12.576], [-9.962, 8.018, -12.576], [-2.083, 8.018, -12.614], [-2.083, 4.008, -12.614], [-6.009, 8.019, -12.658], [-6.009, 4.009, -12.658], [-12.04, 2.004, -11.607], [-12.04, 6.014, -11.607], [-8.059, 6.012, -11.386], [-8.059, 2.003, -11.386], [-3.963, 6.012, -11.409], [-3.963, 2.002, -11.409], [-10.191, 2.005, -9.942], [-6.001, 6.015, -9.949], [-6.001, 2.006, -9.949], [-10.191, 6.015, -9.943], [-1.858, 2.005, -9.944], [-1.858, 6.015, -9.944], [-6.01, 4.01, -8.53], [-6.01, 8.02, -8.53], [-10.046, 4.01, -8.525], [-10.046, 8.019, -8.525], [-1.984, 4.01, -8.524], [-1.984, 8.02, -8.524], [-8.03, -0.0, -7.11], [-3.994, -0.0, -7.106], [-3.994, 4.01, -7.106], [-8.03, 4.01, -7.11], [-12.03, 0.0, -7.078], [-12.03, 4.01, -7.078], [-8.02, 6.014, -5.688], [-8.02, 2.005, -5.688], [-4.008, 6.014, -5.686], [-4.008, 2.005, -5.686], [0.0, 6.015, -5.667], [0.0, 2.005, -5.667], [-6.015, 2.005, -4.253], [-6.015, 6.015, -4.253], [-2.005, 2.005, -4.253], [-2.005, 6.015, -4.253], [-10.024, 2.005, -4.253], [-10.024, 6.015, -4.253], [-6.015, 4.01, -2.835], [-6.015, 0.0, -2.835], [-2.005, 4.01, -2.835], [-2.005, 0.0, -2.835], [-10.024, 4.01, -2.835], [-10.024, 0.0, -2.835], [-4.01, 0.0, -1.418], [-4.01, 4.01, -1.418], [0.0, 0.0, -1.418], [0.0, 4.01, -1.418], [-8.019, 0.0, -1.418], [-8.019, 4.01, -1.418], [-4.01, 2.005, 0.0], [-4.01, 6.015, 0.0], [0.0, 2.005, 0.0], [0.0, 6.015, 0.0], [-8.019, 2.005, 0.0], [-8.019, 6.015, 0.0], [-2.005, 6.015, 1.418], [-2.005, 2.005, 1.418], [-10.024, 6.015, 1.418], [-10.024, 2.005, 1.418], [-6.015, 6.015, 1.418], [-6.015, 2.005, 1.418], [-2.005, 0.0, 2.835], [-2.005, 4.01, 2.835], [-10.024, 0.0, 2.835], [-10.024, 4.01, 2.835], [-6.015, 0.0, 2.835], [-6.015, 4.01, 2.835], [0.0, 4.01, 4.253], [0.0, 0.0, 4.253], [-8.019, 4.01, 4.253], [-8.019, 0.0, 4.253], [-4.01, 4.01, 4.253], [-4.01, 0.0, 4.253], [-0.025, 6.015, 5.701], [-0.025, 2.005, 5.701], [-8.01, 6.015, 5.698], [-8.01, 2.005, 5.698], [-4.018, 6.015, 5.691], [-4.018, 2.005, 5.691], [-6.004, 2.006, 7.153], [-10.032, 6.015, 7.105], [-10.032, 2.006, 7.105], [-6.004, 6.015, 7.153], [-2.037, 2.006, 7.157], [-2.037, 6.015, 7.157], [-5.993, 4.011, 8.597], [-5.993, 8.02, 8.597], [-2.074, 8.02, 8.601], [-2.074, 4.011, 8.601], [-10.037, 4.011, 8.535], [-10.037, 0.001, 8.535], [-0.022, 0.001, 9.943], [-0.022, 4.011, 9.943], [-8.037, 0.001, 9.964], [-8.036, 4.011, 9.964], [-4.044, 4.011, 10.146], [-4.044, 8.021, 10.146], [-4.054, 2.006, 11.727], [-4.054, 6.016, 11.727], [-12.026, 2.006, 11.49], [-12.026, 6.016, 11.49], [-8.07, 6.016, 11.507], [-8.07, 2.006, 11.507], [-1.968, 8.022, 12.818], [-1.968, 4.012, 12.818], [-10.095, 4.012, 12.891], [-10.095, 8.022, 12.891], [-6.158, 4.012, 12.904], [-6.158, 8.022, 12.904], [-8.196, 6.017, 14.24], [-8.196, 2.007, 14.24], [-0.084, 2.006, 14.256], [-0.084, 6.016, 14.256], [-2.395, 6.018, 15.231], [-2.395, 2.008, 15.231], [-5.932, 2.008, 15.32], [-5.932, 6.018, 15.32], [-10.166, 2.007, 15.832], [-10.166, 6.017, 15.831], [-8.101, 4.014, 16.478], [-8.101, 8.023, 16.478], [-12.202, 4.014, 16.587], [-12.202, 8.023, 16.587], [-4.181, 4.014, 16.709], [-4.181, 8.023, 16.709], [-2.079, 6.018, 17.74], [-2.079, 2.009, 17.74], [-6.393, 6.018, 17.82], [-6.393, 2.008, 17.82], [-8.812, 6.02, 18.673], [-8.812, 2.011, 18.673], [0.145, 6.018, 18.913], [0.145, 2.008, 18.913], [-4.197, 6.019, 19.038], [-4.197, 2.009, 19.038], [-2.115, 4.013, 20.172], [-2.115, 8.023, 20.172], [-6.108, 4.013, 20.241], [-6.108, 8.023, 20.241], [-10.244, 4.014, 20.356], [-10.244, 8.024, 20.356], [-8.122, 6.017, 21.121], [-8.122, 2.007, 21.121], [-0.32, 6.018, 21.431], [-0.32, 2.009, 21.431], [-3.932, 6.018, 21.523], [-3.932, 2.008, 21.523], [-6.138, 6.02, 22.66], [-6.138, 2.01, 22.66], [-10.124, 6.021, 22.616], [-10.124, 2.011, 22.616], [-8.126, 4.014, 23.67], [-8.126, 8.024, 23.67], [-11.998, 4.015, 23.745], [-11.998, 8.025, 23.745], [-4.245, 4.014, 23.792], [-4.245, 8.024, 23.792]]}}], "notes_on_the_results": {"notes": ["in cells 1, 2 and 3 the two interfaces together are rich in the semiconductor's anions, as the search could choose among a face's endings and add atoms; a real contact with fewer to draw on could have another barrier", "the relaxation of cells 2 and 3 stopped before it had settled, so those values aren't a fully relaxed interface's", "in cell 2 part of the thin contact has sheared or left its crystal's sites, and the interface energy includes what that gained", "at electron barriers under 0.23 eV the Fermi level is inside r²SCAN's own conduction band, whose electrons may hold the barrier up", "a negative interface energy may mean that the two crystals gain by reacting, or may come from where a free chemical potential was put in its range. The barrier is that of the arrangements found, and another search could give a different one", "the search could add or remove atoms at the chemical potentials given, as if from a reservoir, and the interface energy includes what that gained; had the two crystals been their only source, with pure elements left over, the same cells would give 0.66 J/m², or less if those elements reacted in turn", "in cell 1 the thin contact has sheared, changed its structure or lost its order, as most atoms in its middle have left its crystal's sites, and the interface energy includes what that gained", "the learned potential has this contact's own cell up to 6% from r²SCAN's, so its choice of cells is less sure", "the calculated gap is 0.2 to 0.4 eV narrower than the measured one"]}, "run_times": ["structure search with the learned potential PET-MAD, 3 runs (106 to 172 atoms): 360 to 581 s each on 16 vCPUs (AMD EPYC, Intel Xeon).", "r²SCAN relaxation in our DFT code (106 atoms): 2,957 s on 16 vCPUs (Intel Xeon).", "r²SCAN single point in our DFT code (106 atoms): 1,415 s on 16 vCPUs (AMD EPYC).", "r²SCAN relaxation in our DFT code, 2 runs (172 atoms): 4,456 to 4,628 s each on 60 vCPUs (Intel Xeon).", "r²SCAN single point in our DFT code, 2 runs (172 atoms): 1,308 to 1,525 s each on 60 vCPUs (Intel Xeon).", "structure search with the learned potential PET-MAD (107 atoms): 891 s on 16 vCPUs (AMD EPYC).", "r²SCAN relaxation of the bulk contact, strained and unstrained, in our DFT code, 3 runs (8 atoms): 500 to 620 s each on 4 vCPUs (Intel Xeon)."]}